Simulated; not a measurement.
{"material": "amorphous Nb₅₉Ti₁₈Ba₁₃Si₁₀ oxide", "family": "optical oxide films and glasses", "design": {"base": "Nb", "second": "Ba", "second_percent": 13, "third": "Si", "third_percent": 10, "fourth": "Ti", "fourth_percent": 18}, "nominal_atomic_percent": {"Ba": 4.11, "Nb": 18.64, "O": 68.4, "Si": 3.16, "Ti": 5.69}, "method": "One cell of this glass, which learned potentials quenched from the melt and DFT then relaxed. One cell's values scatter about the glass's. Springs kept the hot anions from pairing. So fast a quench leaves more disorder than a real glass has, and the composition may really crystallise or unmix. VASP then calculated the cells in r²SCAN+rVV10 at one k-point, without spin. A cell counts as relaxed if no force is over 0.15 eV/Å. A learned potential proposes how the ions follow a strain or a field, and directions in which it slides are pinned. That can leave one cell's modulus a fifth too high. The moduli are Voigt's averages, an upper bound. Neighbours are counted within 1.32 times the cation's usual distance to its three nearest anions, and their means are over the cations. The mean bond length averages each kind of bond's median. The formation energy is from the elements' crystals and molecules, whose runs had their own cutoff and k-meshes, with no correction. The electrons' responses are plain r²SCAN's. The spectrum is of independent electrons on a finer mesh, with the empty bands raised by HSE06's shift. Tauc's line is fitted where α is 30,000 to 200,000 per cm, and no gap is given where it ends well below the cells' lowest transitions. The index is at 633 nm, from ε∞ in a finite field, with that spectrum's dispersion.", "check_against_measurements": {"summary": "Against measurements on dense films and bulk glasses of oxides and oxynitrides, this method's mean error, and its root-mean-square error in a change, were: density 1% low and 5% (45 cases); Young's modulus 18% low and 21% (29 cases); index 1% high and 3% (34 cases); dielectric constant κ 3% low and 37% (76 cases); Tauc gap 13% low and 23% (31 cases, and 1 with no value). Over amorphous materials of all sorts, they were 1% high and 2% for 50 bond lengths, and 1% high and 13% for 53 coordination numbers. No formation energy or thermal conductivity was compared.", "properties": {"density": {"bar": "met", "least_change_taken_as_resolved": "12%"}, "Young's modulus": {"bar": "missed, with an error in a change of 21% (23% among films), against a bar of 11% and 64% for predicting no change", "least_change_taken_as_resolved": "26%"}, "refractive index": {"bar": "missed, with an error in a change of 4.1% among films, against a bar of 3.5% and 19% for predicting no change", "least_change_taken_as_resolved": "7%"}, "dielectric constant κ": {"bar": "missed, with an error in a change of 37% (45% among films), against a bar of 15% and 90% for predicting no change", "least_change_taken_as_resolved": "57%"}, "Tauc gap": {"bar": "missed, with an error in a change of 23%, against a bar of 9% and 39% for predicting no change", "least_change_taken_as_resolved": "26%"}, "mean bond length": {"bar": "missed, with an error in a change of 2.7% among films, against a bar of 2% and 22% for predicting no change", "least_change_taken_as_resolved": "4%"}, "mean coordination number": {"bar": "missed, with an error in a change of 13% (15% among films), against a bar of 10% and 69% for predicting no change", "least_change_taken_as_resolved": "17%"}}}, "atoms_in_the_cell": {"Ba": 4, "Nb": 18, "O": 67, "Si": 3, "Ti": 6}, "density_g_per_cm3": 4.317, "youngs_modulus_gpa": 75.867, "mean_coordination": 5.677, "mean_bond_length_angstrom": 2.078, "formation_energy_ev_per_atom": -3.009, "bulk_modulus_gpa": 52.735, "shear_modulus_gpa": 30.1, "failures": [], "structure_from_the_learned_potential": {"cubic_cell_side_angstrom": 11.188, "positions_angstrom": {"Ba": [[2.988, 5.277, 9.387], [4.175, 9.864, 3.878], [3.535, 0.398, 7.516], [8.014, 2.226, 5.97]], "Nb": [[5.386, 2.809, 10.127], [8.613, 1.247, 10.014], [0.433, 2.752, 0.58], [6.408, 10.732, 0.99], [10.094, 5.765, 2.109], [3.371, 1.544, 1.156], [0.802, 8.278, 1.976], [4.022, 7.906, 0.719], [10.247, 7.194, 5.195], [4.467, 7.556, 6.628], [6.562, 5.668, 8.011], [3.594, 4.479, 2.009], [6.768, 6.226, 1.948], [1.003, 8.073, 7.692], [10.254, 11.06, 7.351], [1.25, 10.541, 10.271], [1.036, 2.427, 5.459], [6.579, 2.748, 2.464]], "O": [[4.93, 1.035, 0.157], [1.492, 4.226, 5.232], [7.51, 9.56, 2.035], [3.496, 5.983, 0.901], [3.374, 5.694, 6.721], [10.722, 5.879, 3.85], [0.836, 6.331, 8.407], [8.659, 10.689, 6.481], [6.15, 0.573, 6.948], [5.939, 4.519, 9.415], [0.749, 6.422, 1.627], [4.449, 2.689, 2.485], [6.171, 6.685, 6.151], [0.341, 0.456, 8.978], [8.901, 10.635, 9.189], [6.933, 4.436, 6.657], [2.441, 1.374, 5.182], [9.417, 0.11, 3.584], [8.19, 6.223, 8.595], [10.882, 1.007, 6.105], [5.63, 4.781, 1.951], [10.014, 2.417, 10.499], [4.894, 9.636, 1.291], [3.233, 5.225, 3.605], [0.644, 8.965, 9.337], [6.502, 10.175, 10.314], [8.352, 6.101, 0.657], [3.03, 0.284, 2.308], [6.268, 0.832, 2.464], [8.384, 8.414, 10.381], [2.726, 8.328, 2.115], [4.007, 3.495, 0.076], [6.353, 6.879, 3.613], [1.696, 1.25, 0.111], [3.594, 7.473, 4.969], [9.035, 8.438, 4.499], [0.229, 9.662, 6.817], [6.806, 10.201, 4.646], [9.502, 1.697, 8.14], [7.161, 9.043, 8.021], [1.16, 2.64, 7.427], [3.282, 7.983, 10.349], [0.927, 3.544, 10.098], [8.133, 0.507, 0.437], [2.944, 10.578, 9.828], [0.711, 9.794, 0.792], [6.654, 3.876, 4.168], [0.264, 8.498, 3.662], [10.529, 4.134, 1.416], [5.888, 7.286, 0.681], [10.182, 4.269, 8.093], [7.051, 1.944, 9.401], [2.022, 3.261, 1.688], [4.972, 9.378, 6.409], [4.274, 2.432, 8.8], [10.146, 7.411, 7.161], [10.274, 6.535, 10.242], [9.925, 7.789, 1.366], [8.337, 5.494, 3.012], [6.842, 2.997, 0.709], [10.687, 1.448, 1.646], [2.806, 8.344, 7.524], [10.835, 2.399, 4.047], [8.849, 5.908, 5.513], [5.065, 6.832, 8.392], [0.999, 7.043, 5.755], [8.443, 2.388, 2.962]], "Si": [[9.862, 1.581, 3.032], [7.687, 9.513, 9.44], [9.207, 7.313, 11.145]], "Ti": [[6.747, 10.198, 6.572], [11.049, 2.785, 8.68], [7.167, 5.525, 4.887], [2.416, 5.862, 5.261], [8.267, 9.892, 3.679], [10.111, 6.023, 8.487]]}}, "structure_relaxed_by_dft": {"cubic_cell_side_angstrom": 11.213, "positions_angstrom": {"Ba": [[2.999, 5.307, 9.42], [4.167, 9.89, 3.891], [3.536, 0.359, 7.539], [7.997, 2.23, 6.02]], "Nb": [[5.419, 2.823, 10.147], [8.645, 1.245, 10.035], [0.441, 2.757, 0.594], [6.424, 10.773, 0.996], [10.112, 5.775, 2.128], [3.387, 1.548, 1.143], [0.799, 8.301, 1.986], [4.023, 7.936, 0.724], [10.275, 7.233, 5.198], [4.462, 7.56, 6.629], [6.579, 5.707, 8.027], [3.615, 4.483, 2.009], [6.79, 6.251, 1.953], [1.0, 8.104, 7.712], [10.274, 11.081, 7.362], [1.236, 10.583, 10.307], [1.037, 2.417, 5.474], [6.604, 2.782, 2.47]], "O": [[4.953, 1.034, 0.16], [1.49, 4.225, 5.248], [7.526, 9.58, 2.033], [3.543, 6.006, 0.911], [3.367, 5.699, 6.729], [10.745, 5.898, 3.867], [0.84, 6.358, 8.427], [8.669, 10.715, 6.495], [6.161, 0.539, 6.962], [5.94, 4.531, 9.409], [0.764, 6.448, 1.664], [4.469, 2.695, 2.48], [6.183, 6.71, 6.174], [0.348, 0.452, 8.978], [8.929, 10.655, 9.206], [6.952, 4.464, 6.677], [2.444, 1.359, 5.21], [9.419, 0.122, 3.6], [8.214, 6.244, 8.626], [10.902, 1.01, 6.121], [5.653, 4.793, 1.972], [10.071, 2.388, 10.528], [4.915, 9.664, 1.295], [3.232, 5.216, 3.604], [0.647, 9.001, 9.348], [6.532, 10.205, 10.339], [8.359, 6.109, 0.648], [3.045, 0.303, 2.311], [6.303, 0.848, 2.463], [8.409, 8.434, 10.41], [2.729, 8.364, 2.116], [4.023, 3.501, 0.066], [6.383, 6.9, 3.629], [1.692, 1.253, 0.112], [3.595, 7.474, 4.967], [9.037, 8.463, 4.508], [0.207, 9.671, 6.81], [6.81, 10.223, 4.645], [9.529, 1.704, 8.165], [7.185, 9.048, 8.041], [1.154, 2.647, 7.441], [3.26, 8.002, 10.385], [0.938, 3.553, 10.122], [8.167, 0.499, 0.43], [2.937, 10.605, 9.883], [0.689, 9.809, 0.788], [6.671, 3.886, 4.185], [0.239, 8.507, 3.676], [10.571, 4.15, 1.424], [5.897, 7.313, 0.705], [10.214, 4.284, 8.117], [7.087, 1.966, 9.425], [2.033, 3.266, 1.679], [4.988, 9.378, 6.417], [4.316, 2.387, 8.828], [10.173, 7.429, 7.175], [10.303, 6.548, 10.268], [9.944, 7.784, 1.371], [8.356, 5.502, 3.015], [6.863, 3.015, 0.706], [10.708, 1.455, 1.655], [2.808, 8.377, 7.526], [10.86, 2.398, 4.062], [8.865, 5.946, 5.525], [5.058, 6.846, 8.403], [1.003, 7.063, 5.767], [8.469, 2.415, 2.952]], "Si": [[9.878, 1.589, 3.044], [7.713, 9.532, 9.463], [9.222, 7.319, 11.168]], "Ti": [[6.768, 10.196, 6.574], [11.083, 2.792, 8.709], [7.193, 5.546, 4.901], [2.401, 5.862, 5.267], [8.275, 9.918, 3.678], [10.133, 6.041, 8.504]]}}, "run_times": ["melt and quench on the learned potential PET-MAD-S 1.6 (with VASP's single points, to correct its pressure), 6 runs (98 to 102 atoms): 3,713 to 7,793 s each on 4 vCPUs (AMD EPYC, Intel Xeon).", "r²SCAN+rVV10 relaxation in VASP, 6 runs (98 to 102 atoms): 576 to 3,390 s each on 16 vCPUs (AMD EPYC, Intel Xeon).", "r²SCAN response to a field in VASP, 4 runs (98 to 102 atoms): 2,427 to 4,441 s each on 16 vCPUs (AMD EPYC).", "r²SCAN+rVV10 force constants in VASP, 4 runs (98 to 102 atoms): 614 to 1,068 s each on 16 vCPUs (AMD EPYC, Intel Xeon).", "r²SCAN+rVV10 elastic constants in VASP, 6 runs (98 to 102 atoms): 1,057 to 2,023 s each on 16 vCPUs (AMD EPYC, Intel Xeon).", "HSE06 levels in VASP, 4 runs (98 to 102 atoms): 369 to 561 s each on 16 vCPUs (AMD EPYC).", "r²SCAN optical spectrum in VASP, 4 runs (98 to 102 atoms): 1,080 to 1,380 s each on 16 vCPUs (AMD EPYC).", "r²SCAN response to a field in VASP (again, by damped steps, as the Born charges had missed their sum rule) (98 atoms): 4,121 s on 16 vCPUs (Intel Xeon)."]}